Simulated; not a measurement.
{"formula": "CsBeP", "space_group": "P4/nmm", "property": "Bader charges", "method": {"name": "r²SCAN+rVV10, with Bader's analysis of the density", "program": "our DFT code", "known_error": "In our tests on over 100 crystals, our DFT code's and VASP's mean charges of an element differed by 0.01 e in the median, and by about 0.3 e at most, in perchlorates, where our DFT code's match a calculation with all the electrons."}, "notes": ["A Bader charge is not an oxidation state: in a salt it's usually smaller, and in an alloy it also counts how the atoms share the space.", "Our own script averages the atoms' charges, and gives any maximum of the density on a bond between two like atoms of a non-metal or metalloid to those atoms.", "Electrons between the atoms, as in an electride, count as an atom's unless the density has a maximum there."], "caution": "The crystal's structure or ground state is in some doubt; see the notes after the results.", "values": {"mean_charges_e": {"Cs": 0.59, "Be": 1.6, "P": -2.19}, "mean_basin_volumes_Å3": {"Cs": 42.6, "Be": 2.5, "P": 32.4}}, "structure": {"origin_choice": 2, "cell": {"a": 3.824, "c": 12.434}, "sites": [["Cs", "2c", 0.25, 0.25, 0.2602], ["Be", "2a", 0.75, 0.25, 0], ["P", "2c", 0.25, 0.25, 0.9022]], "relaxed_in": "r²SCAN+rVV10", "starting_structure": "a calculated one, made by putting other elements into a structure from the Materials Project or the Crystallography Open Database and relaxing it with the learned potential PET-OMat"}, "ground_state": {"method": "r²SCAN+rVV10", "program": "our DFT code", "energy_above_hull_meV_per_atom": 157, "magnetic_order": "none"}, "notes_on_the_results": {"notes": ["The basins leave out 15% of the cell, where the density is under 0.001 electrons per bohr³.", "The remaining notes are on the crystal's structure and ground state.", "The crystal lies 157 meV per atom above another structure of this formula, one from OQMD in space group C2/m."]}, "run_times": {"this_property": ["Our DFT code, r²SCAN+rVV10 single point with Bader charges (6 atoms, 486 k-points): 37 s on 4 vCPUs (Intel Xeon)."]}}